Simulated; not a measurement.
{"material": "amorphous La₀.₉Zr₀.₁O₁.₅₅ on GaN", "family": "amorphous insulators on GaN and silicon carbide", "design": {"channel": "GaN", "host": "La", "guest": "Zr", "share": 0.1, "nitrogen": 0}, "what": "one periodic stack of amorphous La₀.₉Zr₀.₁O₁.₅₅ and GaN(0001), with two interfaces", "formula": "Ga120La34Zr4H18N120O68", "method": "Quenched from the melt with the learned potential PET-MAD, and partly relaxed in r²SCAN with the channel's inner planes held. The barriers use this stack's line-up, HSE06 edges for the channel, and dielectric-dependent PBE0 edges for the vibrating glass. The channel is two mirrored halves, whose backs are capped with hydrogen and face each other across a gap.", "check_against_measurements": {"summary": "Barriers for holes were compared with 18 photoemission values from three groups, mostly of simple oxides on GaN. A change of insulator within one group's values was 0.63 eV off, against 1.03 eV for predicting no change, but among the metal oxides alone it was hardly better than predicting no change. Barriers for electrons failed the same check (1.6 eV off, no better than no change), and oxynitrides, the interface's own dipole and the other properties are unchecked.", "properties": {"barrier for holes": {"bar": "missed, with an error in a change of 0.63 eV, where 0.5 was allowed and predicting no change gives 1.03", "least_change_taken_as_resolved": "0.65 eV"}}, "failed": {"barrier for electrons": "an error in a change of 1.63 eV, against a bar of 0.50 and 1.60 for predicting no change"}}, "known_limit": "Against 12 measured cases on GaN and SiC, ten of this method's conduction edges were within about 0.8 eV, as often high as low. MgO's was about 3 eV too low, and that of an oxide of Al and Ti 1.5 eV too high. So a change in the barrier for electrons between insulators was no better than predicting none.", "caveats": ["By our own rule, a cell is partly crystallised if its cations' strongest Bragg peak is over half a perfect crystal's. Glassy ones have 0.15 to 0.4 of it, and some lie between.", "The hybrid's gaps of these glasses can miss those of real films by about 2 eV either way. Silica's is 9.9 eV against a measured 8.9 (Afanas'ev and Stesmans, 2000), and MgO's barriers on GaN are 2.3 eV for holes and 0.1 for electrons, against a measured 1.2 and 2.8 (Supardan and colleagues, 2019)."], "against_photoemission": "This very pair wasn't compared. In the check's La₂O₃ on GaN, the barrier for holes is 0.97 eV below one group's measured value. This design may miss by another amount.", "quench_ps": 13.8, "partly_crystallised": false, "strongest_bragg_peak_of_the_cations": 0.441, "barriers_ev": {"electrons": 1.75, "holes": 0.214}, "r2scan_gap_at_one_k_point_ev": 2.234, "largest_force_left_ev_angstrom": 0.086, "structure_from_learned_potential": {"lattice_angstrom": [[9.567, 5.524, 0.0], [-9.567, 5.524, 0.0], [0.0, 0.0, 47.176]], "sites_fractional": [["Ga", 0.0066, 0.5034, 0.5962], ["Ga", 0.1677, 0.8314, 0.5922], ["Ga", 0.9935, 0.0035, 0.5952], ["Ga", 0.168, 0.3343, 0.5962], ["Ga", 0.333, 0.6659, 0.5952], ["Ga", 0.3296, 0.1644, 0.5938], ["Ga", 0.5023, 0.498, 0.5966], ["Ga", 0.6637, 0.8366, 0.5951], ["Ga", 0.4976, 0.0003, 0.584], ["Ga", 0.6653, 0.3346, 0.5942], ["Ga", 0.8365, 0.6734, 0.5964], ["Ga", 0.8293, 0.1677, 0.5943], ["N", 0.1685, 0.6657, 0.5802], ["N", 0.3311, 0.0012, 0.5791], ["N", 0.1643, 0.1665, 0.5816], ["N", 0.3365, 0.5004, 0.5823], ["N", 0.4965, 0.832, 0.58], ["N", 0.4974, 0.3317, 0.5811], ["N", 0.666, 0.6681, 0.5827], ["N", 0.8288, 0.0013, 0.5807], ["N", 0.6647, 0.1692, 0.5796], ["N", 0.8359, 0.5031, 0.5829], ["N", 0.0015, 0.8384, 0.5816], ["N", 1.0, 0.334, 0.582], ["Ga", 0.1668, 0.6656, 0.5393], ["Ga", 0.3307, 0.0004, 0.5376], ["Ga", 0.1657, 0.1668, 0.5399], ["Ga", 0.3339, 0.4994, 0.5404], ["Ga", 0.4995, 0.83, 0.5383], ["Ga", 0.4997, 0.3337, 0.5397], ["Ga", 0.6666, 0.6662, 0.5405], ["Ga", 0.833, 0.0001, 0.5396], ["Ga", 0.6693, 0.1697, 0.538], ["Ga", 0.8348, 0.5014, 0.5405], ["Ga", 0.9992, 0.834, 0.5399], ["Ga", 0.0009, 0.3341, 0.5403], ["N", 0.0, 0.5, 0.5261], ["N", 0.1667, 0.8333, 0.5261], ["N", 0.0, 0.0, 0.5261], ["N", 0.1667, 0.3333, 0.5261], ["N", 0.3333, 0.6667, 0.5261], ["N", 0.3333, 0.1667, 0.5261], ["N", 0.5, 0.5, 0.5261], ["N", 0.6667, 0.8333, 0.5261], ["N", 0.5, 0.0, 0.5261], ["N", 0.6667, 0.3333, 0.5261], ["N", 0.8333, 0.6667, 0.5261], ["N", 0.8333, 0.1667, 0.5261], ["Ga", 0.0, 0.5, 0.4846], ["Ga", 0.1667, 0.8333, 0.4846], ["Ga", 0.0, 0.0, 0.4846], ["Ga", 0.1667, 0.3333, 0.4846], ["Ga", 0.3333, 0.6667, 0.4846], ["Ga", 0.3333, 0.1667, 0.4846], ["Ga", 0.5, 0.5, 0.4846], ["Ga", 0.6667, 0.8333, 0.4846], ["Ga", 0.5, 0.0, 0.4846], ["Ga", 0.6667, 0.3333, 0.4846], ["Ga", 0.8333, 0.6667, 0.4846], ["Ga", 0.8333, 0.1667, 0.4846], ["N", 0.1667, 0.6667, 0.4711], ["N", 0.3333, 1.0, 0.4711], ["N", 0.1667, 0.1667, 0.4711], ["N", 0.3333, 0.5, 0.4711], ["N", 0.5, 0.8333, 0.4711], ["N", 0.5, 0.3333, 0.4711], ["N", 0.6667, 0.6667, 0.4711], ["N", 0.8333, 1.0, 0.4711], ["N", 0.6667, 0.1667, 0.4711], ["N", 0.8333, 0.5, 0.4711], ["N", 0.0, 0.8333, 0.4711], ["N", 1.0, 0.3333, 0.4711], ["Ga", 0.1667, 0.6667, 0.4296], ["Ga", 0.3333, 1.0, 0.4296], ["Ga", 0.1667, 0.1667, 0.4296], ["Ga", 0.3333, 0.5, 0.4296], ["Ga", 0.5, 0.8333, 0.4296], ["Ga", 0.5, 0.3333, 0.4296], ["Ga", 0.6667, 0.6667, 0.4296], ["Ga", 0.8333, 1.0, 0.4296], ["Ga", 0.6667, 0.1667, 0.4296], ["Ga", 0.8333, 0.5, 0.4296], ["Ga", 0.0, 0.8333, 0.4296], ["Ga", 1.0, 0.3333, 0.4296], ["N", 0.0, 0.5, 0.416], ["N", 0.1667, 0.8333, 0.416], ["N", 0.0, 0.0, 0.416], ["N", 0.1667, 0.3333, 0.416], ["N", 0.3333, 0.6667, 0.416], ["N", 0.3333, 0.1667, 0.416], ["N", 0.5, 0.5, 0.416], ["N", 0.6667, 0.8333, 0.416], ["N", 0.5, 0.0, 0.416], ["N", 0.6667, 0.3333, 0.416], ["N", 0.8333, 0.6667, 0.416], ["N", 0.8333, 0.1667, 0.416], ["Ga", 0.0, 0.5, 0.3745], ["Ga", 0.1667, 0.8333, 0.3745], ["Ga", 0.0, 0.0, 0.3745], ["Ga", 0.1667, 0.3333, 0.3745], ["Ga", 0.3333, 0.6667, 0.3745], ["Ga", 0.3333, 0.1667, 0.3745], ["Ga", 0.5, 0.5, 0.3745], ["Ga", 0.6667, 0.8333, 0.3745], ["Ga", 0.5, 0.0, 0.3745], ["Ga", 0.6667, 0.3333, 0.3745], ["Ga", 0.8333, 0.6667, 0.3745], ["Ga", 0.8333, 0.1667, 0.3745], ["N", 0.1667, 0.6667, 0.361], ["N", 0.3333, 1.0, 0.361], ["N", 0.1667, 0.1667, 0.361], ["N", 0.3333, 0.5, 0.361], ["N", 0.5, 0.8333, 0.361], ["N", 0.5, 0.3333, 0.361], ["N", 0.6667, 0.6667, 0.361], ["N", 0.8333, 1.0, 0.361], ["N", 0.6667, 0.1667, 0.361], ["N", 0.8333, 0.5, 0.361], ["N", 0.0, 0.8333, 0.361], ["N", 1.0, 0.3333, 0.361], ["H", 0.3333, 1.0, 0.3393], ["H", 0.1667, 0.1667, 0.3393], ["H", 0.3333, 0.5, 0.3393], ["H", 0.5, 0.8333, 0.3393], ["H", 0.6667, 0.6667, 0.3393], ["H", 0.6667, 0.1667, 0.3393], ["H", 0.8333, 0.5, 0.3393], ["H", 0.0, 0.8333, 0.3393], ["H", 1.0, 0.3333, 0.3393], ["Ga", 0.9996, 0.4956, 0.9961], ["Ga", 0.1659, 0.8287, 0.0077], ["Ga", 0.0097, 0.0078, 0.0015], ["Ga", 0.1726, 0.3401, 0.9981], ["Ga", 0.3364, 0.6725, 0.998], ["Ga", 0.3378, 0.1681, 0.9984], ["Ga", 0.5035, 0.4933, 0.9997], ["Ga", 0.6631, 0.8241, 0.9988], ["Ga", 0.5052, 0.0014, 0.0085], ["Ga", 0.6721, 0.3343, 0.0021], ["Ga", 0.8319, 0.668, 0.9978], ["Ga", 0.8328, 0.1572, 0.0005], ["N", 0.1645, 0.6607, 0.0133], ["N", 0.3342, 0.9984, 0.0134], ["N", 0.177, 0.1757, 0.0136], ["N", 0.3396, 0.5064, 0.0121], ["N", 0.5019, 0.8329, 0.0139], ["N", 0.5017, 0.3272, 0.0147], ["N", 0.6665, 0.6619, 0.0138], ["N", 0.8333, 0.991, 0.0138], ["N", 0.6716, 0.1661, 0.0155], ["N", 0.8401, 0.5051, 0.0124], ["N", 0.0019, 0.8347, 0.0134], ["N", 0.0001, 0.3308, 0.012], ["Ga", 0.166, 0.6628, 0.0555], ["Ga", 0.3333, 0.002, 0.0567], ["Ga", 0.1686, 0.1691, 0.0549], ["Ga", 0.3344, 0.5004, 0.0541], ["Ga", 0.5004, 0.8305, 0.0559], ["Ga", 0.5001, 0.333, 0.0554], ["Ga", 0.6666, 0.6657, 0.0548], ["Ga", 0.8326, 0.9983, 0.055], ["Ga", 0.6696, 0.1688, 0.0568], ["Ga", 0.8356, 0.502, 0.0543], ["Ga", 0.9974, 0.833, 0.0557], ["Ga", 0.0006, 0.3335, 0.0541], ["N", 0.0, 0.5, 0.0686], ["N", 0.1667, 0.8333, 0.0686], ["N", 0.0, 0.0, 0.0686], ["N", 0.1667, 0.3333, 0.0686], ["N", 0.3333, 0.6667, 0.0686], ["N", 0.3333, 0.1667, 0.0686], ["N", 0.5, 0.5, 0.0686], ["N", 0.6667, 0.8333, 0.0686], ["N", 0.5, 0.0, 0.0686], ["N", 0.6667, 0.3333, 0.0686], ["N", 0.8333, 0.6667, 0.0686], ["N", 0.8333, 0.1667, 0.0686], ["Ga", 0.0, 0.5, 0.1101], ["Ga", 0.1667, 0.8333, 0.1101], ["Ga", 0.0, 0.0, 0.1101], ["Ga", 0.1667, 0.3333, 0.1101], ["Ga", 0.3333, 0.6667, 0.1101], ["Ga", 0.3333, 0.1667, 0.1101], ["Ga", 0.5, 0.5, 0.1101], ["Ga", 0.6667, 0.8333, 0.1101], ["Ga", 0.5, 0.0, 0.1101], ["Ga", 0.6667, 0.3333, 0.1101], ["Ga", 0.8333, 0.6667, 0.1101], ["Ga", 0.8333, 0.1667, 0.1101], ["N", 0.1667, 0.6667, 0.1237], ["N", 0.3333, 1.0, 0.1237], ["N", 0.1667, 0.1667, 0.1237], ["N", 0.3333, 0.5, 0.1237], ["N", 0.5, 0.8333, 0.1237], ["N", 0.5, 0.3333, 0.1237], ["N", 0.6667, 0.6667, 0.1237], ["N", 0.8333, 1.0, 0.1237], ["N", 0.6667, 0.1667, 0.1237], ["N", 0.8333, 0.5, 0.1237], ["N", 0.0, 0.8333, 0.1237], ["N", 1.0, 0.3333, 0.1237], ["Ga", 0.1667, 0.6667, 0.1652], ["Ga", 0.3333, 1.0, 0.1652], ["Ga", 0.1667, 0.1667, 0.1652], ["Ga", 0.3333, 0.5, 0.1652], ["Ga", 0.5, 0.8333, 0.1652], ["Ga", 0.5, 0.3333, 0.1652], ["Ga", 0.6667, 0.6667, 0.1652], ["Ga", 0.8333, 1.0, 0.1652], ["Ga", 0.6667, 0.1667, 0.1652], ["Ga", 0.8333, 0.5, 0.1652], ["Ga", 0.0, 0.8333, 0.1652], ["Ga", 1.0, 0.3333, 0.1652], ["N", 0.0, 0.5, 0.1787], ["N", 0.1667, 0.8333, 0.1787], ["N", 0.0, 0.0, 0.1787], ["N", 0.1667, 0.3333, 0.1787], ["N", 0.3333, 0.6667, 0.1787], ["N", 0.3333, 0.1667, 0.1787], ["N", 0.5, 0.5, 0.1787], ["N", 0.6667, 0.8333, 0.1787], ["N", 0.5, 0.0, 0.1787], ["N", 0.6667, 0.3333, 0.1787], ["N", 0.8333, 0.6667, 0.1787], ["N", 0.8333, 0.1667, 0.1787], ["Ga", 0.0, 0.5, 0.2202], ["Ga", 0.1667, 0.8333, 0.2202], ["Ga", 0.0, 0.0, 0.2202], ["Ga", 0.1667, 0.3333, 0.2202], ["Ga", 0.3333, 0.6667, 0.2202], ["Ga", 0.3333, 0.1667, 0.2202], ["Ga", 0.5, 0.5, 0.2202], ["Ga", 0.6667, 0.8333, 0.2202], ["Ga", 0.5, 0.0, 0.2202], ["Ga", 0.6667, 0.3333, 0.2202], ["Ga", 0.8333, 0.6667, 0.2202], ["Ga", 0.8333, 0.1667, 0.2202], ["N", 0.1667, 0.6667, 0.2338], ["N", 0.3333, 1.0, 0.2338], ["N", 0.1667, 0.1667, 0.2338], ["N", 0.3333, 0.5, 0.2338], ["N", 0.5, 0.8333, 0.2338], ["N", 0.5, 0.3333, 0.2338], ["N", 0.6667, 0.6667, 0.2338], ["N", 0.8333, 1.0, 0.2338], ["N", 0.6667, 0.1667, 0.2338], ["N", 0.8333, 0.5, 0.2338], ["N", 0.0, 0.8333, 0.2338], ["N", 1.0, 0.3333, 0.2338], ["H", 0.3333, 1.0, 0.2554], ["H", 0.1667, 0.1667, 0.2554], ["H", 0.3333, 0.5, 0.2554], ["H", 0.5, 0.8333, 0.2554], ["H", 0.6667, 0.6667, 0.2554], ["H", 0.6667, 0.1667, 0.2554], ["H", 0.8333, 0.5, 0.2554], ["H", 0.0, 0.8333, 0.2554], ["H", 1.0, 0.3333, 0.2554], ["O", 0.3074, 0.9742, 0.8885], ["La", 0.8337, 0.2718, 0.9313], ["O", 0.7633, 0.4896, 0.8146], ["La", 0.0954, 0.1001, 0.8017], ["O", 0.3021, 0.311, 0.7941], ["O", 0.352, 0.152, 0.9595], ["O", 0.5729, 0.5476, 0.7816], ["La", 0.0599, 0.4311, 0.7286], ["O", 0.7669, 0.0152, 0.6852], ["O", 0.7949, 0.1691, 0.6322], ["La", 0.9714, 0.2192, 0.6628], ["O", 0.529, 0.0254, 0.7367], ["O", 0.0766, 0.2463, 0.7099], ["O", 0.3206, 0.7097, 0.9608], ["O", 0.4328, 0.6577, 0.912], ["O", 0.0489, 0.7172, 0.6792], ["O", 0.9841, 0.865, 0.91], ["La", 0.6263, 0.9704, 0.7815], ["O", 0.2146, 0.5803, 0.6916], ["La", 0.4072, 0.764, 0.7253], ["La", 0.7425, 0.7863, 0.666], ["La", 0.8781, 0.3386, 0.8011], ["O", 0.5069, 0.4716, 0.6363], ["O", 0.8994, 0.3419, 0.8529], ["O", 0.9732, 0.0092, 0.6345], ["La", 0.2865, 0.2961, 0.7381], ["O", 0.2536, 0.8151, 0.8372], ["La", 0.13, 0.5568, 0.8599], ["La", 0.3744, 0.5747, 0.7958], ["O", 0.9597, 0.6325, 0.8725], ["La", 0.3478, 0.4984, 0.6658], ["La", 0.8448, 0.9312, 0.9383], ["O", 0.8412, 0.769, 0.7571], ["O", 0.842, 0.2005, 0.7521], ["O", 0.5838, 0.1479, 0.9176], ["La", 0.9643, 0.6555, 0.9253], ["La", 0.3547, 0.0396, 0.7203], ["O", 0.4877, 0.2661, 0.7453], ["O", 0.9045, 0.132, 0.8087], ["O", 0.5618, 0.9412, 0.8765], ["O", 0.6399, 0.8538, 0.6329], ["O", 0.3267, 0.1383, 0.6333], ["La", 0.5332, 0.3258, 0.7959], ["O", 0.6836, 0.3073, 0.9646], ["O", 0.9047, 0.489, 0.7508], ["O", 0.5146, 0.4507, 0.9624], ["La", 0.1051, 0.9436, 0.6579], ["O", 0.8879, 0.3553, 0.6924], ["O", 0.4866, 0.2674, 0.8454], ["Zr", 0.2387, 0.5472, 0.9307], ["Zr", 0.2073, 0.7046, 0.6597], ["O", 0.0417, 0.8659, 0.8109], ["La", 0.8435, 0.5006, 0.6607], ["O", 0.9237, 0.1296, 0.9095], ["O", 0.3882, 0.7836, 0.7779], ["O", 0.1757, 0.4001, 0.8988], ["Zr", 0.5309, 0.2757, 0.9367], ["La", 0.8923, 0.0196, 0.7303], ["Zr", 0.4766, 0.2824, 0.6567], ["O", 0.852, 0.6968, 0.6353], ["La", 0.7305, 0.4438, 0.8645], ["O", 0.123, 0.079, 0.7518], ["La", 0.5988, 0.5954, 0.927], ["O", 0.8303, 0.8717, 0.853], ["O", 0.1717, 0.3328, 0.635], ["O", 0.113, 0.5294, 0.8059], ["O", 0.1922, 0.372, 0.9589], ["La", 0.9696, 0.7153, 0.7262], ["La", 0.5752, 0.7476, 0.8608], ["O", 0.6434, 0.841, 0.7432], ["O", 0.6334, 0.7906, 0.9606], ["O", 0.6152, 0.1556, 0.8046], ["O", 0.5311, 0.6752, 0.6933], ["La", 0.9003, 0.111, 0.8603], ["O", 0.3636, 0.8773, 0.6826], ["O", 0.4113, 0.328, 0.9105], ["O", 0.2086, 0.8176, 0.7397], ["O", 0.3388, 0.6692, 0.6343], ["O", 0.6513, 0.3236, 0.6332], ["O", 0.1822, 0.6658, 0.908], ["O", 0.6001, 0.7799, 0.8121], ["La", 0.1781, 0.2013, 0.9287], ["O", 0.1275, 0.137, 0.8539], ["O", 0.0358, 0.5282, 0.6352], ["O", 0.7231, 0.4565, 0.9157], ["La", 0.7063, 0.2775, 0.7273], ["O", 0.0409, 0.042, 0.9635], ["La", 0.3491, 0.3592, 0.8642], ["La", 0.5958, 0.0142, 0.6591], ["La", 0.7867, 0.72, 0.8056], ["O", 0.7506, 0.5662, 0.7011], ["O", 0.805, 0.1151, 0.9628], ["La", 0.419, 0.8943, 0.9174], ["O", 0.9498, 0.8975, 0.6965], ["O", 0.3664, 0.3051, 0.6884], ["O", 0.8368, 0.6989, 0.9595], ["O", 0.5444, 0.1852, 0.6842], ["O", 0.3459, 0.5549, 0.8455], ["O", 0.0079, 0.4932, 0.9563], ["O", 0.5961, 0.5539, 0.8722], ["La", 0.1713, 0.7567, 0.792], ["La", 0.6214, 0.6196, 0.7349], ["O", 0.2005, 0.8412, 0.6304], ["La", 0.0701, 0.8814, 0.8647], ["La", 0.4503, 0.0331, 0.85], ["O", 0.3162, 0.521, 0.7445]]}, "structure_after_r2scan": {"lattice_angstrom": [[9.567, 5.524, 0.0], [-9.567, 5.524, 0.0], [0.0, 0.0, 47.176]], "sites_fractional": [["Ga", 0.0048, 0.5037, 0.5966], ["Ga", 0.1659, 0.8319, 0.5925], ["Ga", 0.9929, 0.0039, 0.5955], ["Ga", 0.1666, 0.3344, 0.5965], ["Ga", 0.3315, 0.666, 0.5956], ["Ga", 0.3293, 0.1654, 0.594], ["Ga", 0.5009, 0.4991, 0.597], ["Ga", 0.6628, 0.8377, 0.5955], ["Ga", 0.4969, 0.0004, 0.5849], ["Ga", 0.6644, 0.3352, 0.5944], ["Ga", 0.8344, 0.6736, 0.5965], ["Ga", 0.8284, 0.1679, 0.5948], ["N", 0.1673, 0.6662, 0.5803], ["N", 0.3307, 0.0017, 0.5793], ["N", 0.1639, 0.1669, 0.5815], ["N", 0.3352, 0.5008, 0.5822], ["N", 0.4953, 0.832, 0.58], ["N", 0.4967, 0.333, 0.581], ["N", 0.6645, 0.6689, 0.5825], ["N", 0.8283, 0.002, 0.5807], ["N", 0.6638, 0.1695, 0.5797], ["N", 0.8349, 0.5037, 0.5827], ["N", 0.0001, 0.8387, 0.5814], ["N", 0.999, 0.3345, 0.582], ["Ga", 0.1666, 0.6656, 0.5396], ["Ga", 0.3308, 0.0005, 0.5381], ["Ga", 0.1656, 0.1669, 0.5403], ["Ga", 0.3337, 0.4994, 0.5407], ["Ga", 0.4994, 0.8302, 0.5387], ["Ga", 0.4995, 0.3339, 0.54], ["Ga", 0.6662, 0.6663, 0.5408], ["Ga", 0.8329, 0.0002, 0.5399], ["Ga", 0.6691, 0.1696, 0.5384], ["Ga", 0.8348, 0.5016, 0.5408], ["Ga", 0.999, 0.8341, 0.5402], ["Ga", 0.0008, 0.3342, 0.5406], ["N", 0.0, 0.5, 0.5261], ["N", 0.1667, 0.8333, 0.5261], ["N", 0.0, 0.0, 0.5261], ["N", 0.1667, 0.3333, 0.5261], ["N", 0.3333, 0.6667, 0.5261], ["N", 0.3333, 0.1667, 0.5261], ["N", 0.5, 0.5, 0.5261], ["N", 0.6667, 0.8333, 0.5261], ["N", 0.5, 0.0, 0.5261], ["N", 0.6667, 0.3333, 0.5261], ["N", 0.8333, 0.6667, 0.5261], ["N", 0.8333, 0.1667, 0.5261], ["Ga", 0.0, 0.5, 0.4846], ["Ga", 0.1667, 0.8333, 0.4846], ["Ga", 0.0, 0.0, 0.4846], ["Ga", 0.1667, 0.3333, 0.4846], ["Ga", 0.3333, 0.6667, 0.4846], ["Ga", 0.3333, 0.1667, 0.4846], ["Ga", 0.5, 0.5, 0.4846], ["Ga", 0.6667, 0.8333, 0.4846], ["Ga", 0.5, 0.0, 0.4846], ["Ga", 0.6667, 0.3333, 0.4846], ["Ga", 0.8333, 0.6667, 0.4846], ["Ga", 0.8333, 0.1667, 0.4846], ["N", 0.1667, 0.6667, 0.4711], ["N", 0.3333, 1.0, 0.4711], ["N", 0.1667, 0.1667, 0.4711], ["N", 0.3333, 0.5, 0.4711], ["N", 0.5, 0.8333, 0.4711], ["N", 0.5, 0.3333, 0.4711], ["N", 0.6667, 0.6667, 0.4711], ["N", 0.8333, 1.0, 0.4711], ["N", 0.6667, 0.1667, 0.4711], ["N", 0.8333, 0.5, 0.4711], ["N", 0.0, 0.8333, 0.4711], ["N", 1.0, 0.3333, 0.4711], ["Ga", 0.1667, 0.6667, 0.4296], ["Ga", 0.3333, 1.0, 0.4296], ["Ga", 0.1667, 0.1667, 0.4296], ["Ga", 0.3333, 0.5, 0.4296], ["Ga", 0.5, 0.8333, 0.4296], ["Ga", 0.5, 0.3333, 0.4296], ["Ga", 0.6667, 0.6667, 0.4296], ["Ga", 0.8333, 1.0, 0.4296], ["Ga", 0.6667, 0.1667, 0.4296], ["Ga", 0.8333, 0.5, 0.4296], ["Ga", 0.0, 0.8333, 0.4296], ["Ga", 1.0, 0.3333, 0.4296], ["N", 0.0, 0.5, 0.416], ["N", 0.1667, 0.8333, 0.416], ["N", 0.0, 0.0, 0.416], ["N", 0.1667, 0.3333, 0.416], ["N", 0.3333, 0.6667, 0.416], ["N", 0.3333, 0.1667, 0.416], ["N", 0.5, 0.5, 0.416], ["N", 0.6667, 0.8333, 0.416], ["N", 0.5, 0.0, 0.416], ["N", 0.6667, 0.3333, 0.416], ["N", 0.8333, 0.6667, 0.416], ["N", 0.8333, 0.1667, 0.416], ["Ga", 0.0, 0.5, 0.3745], ["Ga", 0.1667, 0.8333, 0.3745], ["Ga", 0.0, 0.0, 0.3745], ["Ga", 0.1667, 0.3333, 0.3745], ["Ga", 0.3333, 0.6667, 0.3745], ["Ga", 0.3333, 0.1667, 0.3745], ["Ga", 0.5, 0.5, 0.3745], ["Ga", 0.6667, 0.8333, 0.3745], ["Ga", 0.5, 0.0, 0.3745], ["Ga", 0.6667, 0.3333, 0.3745], ["Ga", 0.8333, 0.6667, 0.3745], ["Ga", 0.8333, 0.1667, 0.3745], ["N", 0.1667, 0.6667, 0.361], ["N", 0.3333, 1.0, 0.361], ["N", 0.1667, 0.1667, 0.361], ["N", 0.3333, 0.5, 0.361], ["N", 0.5, 0.8333, 0.361], ["N", 0.5, 0.3333, 0.361], ["N", 0.6667, 0.6667, 0.361], ["N", 0.8333, 1.0, 0.361], ["N", 0.6667, 0.1667, 0.361], ["N", 0.8333, 0.5, 0.361], ["N", 0.0, 0.8333, 0.361], ["N", 1.0, 0.3333, 0.361], ["H", 0.3333, 1.0, 0.3393], ["H", 0.1667, 0.1667, 0.3393], ["H", 0.3333, 0.5, 0.3393], ["H", 0.5, 0.8333, 0.3393], ["H", 0.6667, 0.6667, 0.3393], ["H", 0.6667, 0.1667, 0.3393], ["H", 0.8333, 0.5, 0.3393], ["H", 0.0, 0.8333, 0.3393], ["H", 1.0, 0.3333, 0.3393], ["Ga", 0.9986, 0.4945, 0.9957], ["Ga", 0.1665, 0.8281, 0.0068], ["Ga", 0.0088, 0.0076, 0.0011], ["Ga", 0.1721, 0.3394, 0.9979], ["Ga", 0.3359, 0.6725, 0.9979], ["Ga", 0.3373, 0.1678, 0.9981], ["Ga", 0.5029, 0.4934, 0.9996], ["Ga", 0.6622, 0.8237, 0.9986], ["Ga", 0.5057, 0.0017, 0.0073], ["Ga", 0.6703, 0.3336, 0.0018], ["Ga", 0.8308, 0.6678, 0.9977], ["Ga", 0.8314, 0.1565, 0.0002], ["N", 0.1634, 0.6597, 0.0135], ["N", 0.3344, 0.9983, 0.0135], ["N", 0.1766, 0.1752, 0.0135], ["N", 0.339, 0.5061, 0.0122], ["N", 0.5014, 0.833, 0.014], ["N", 0.5007, 0.3269, 0.0148], ["N", 0.6658, 0.6616, 0.014], ["N", 0.8328, 0.9907, 0.0139], ["N", 0.6711, 0.166, 0.0156], ["N", 0.8391, 0.5044, 0.0123], ["N", 0.0026, 0.8349, 0.0133], ["N", 0.9997, 0.33, 0.012], ["Ga", 0.1656, 0.6628, 0.0551], ["Ga", 0.3334, 0.0019, 0.0562], ["Ga", 0.1687, 0.1693, 0.0545], ["Ga", 0.3344, 0.5004, 0.0538], ["Ga", 0.5005, 0.831, 0.0555], ["Ga", 0.4999, 0.3329, 0.0551], ["Ga", 0.6665, 0.6656, 0.0546], ["Ga", 0.8325, 0.9982, 0.0547], ["Ga", 0.6692, 0.1685, 0.0564], ["Ga", 0.8355, 0.5019, 0.0539], ["Ga", 0.9976, 0.833, 0.0552], ["Ga", 0.0005, 0.3334, 0.0537], ["N", 0.0, 0.5, 0.0686], ["N", 0.1667, 0.8333, 0.0686], ["N", 0.0, 0.0, 0.0686], ["N", 0.1667, 0.3333, 0.0686], ["N", 0.3333, 0.6667, 0.0686], ["N", 0.3333, 0.1667, 0.0686], ["N", 0.5, 0.5, 0.0686], ["N", 0.6667, 0.8333, 0.0686], ["N", 0.5, 0.0, 0.0686], ["N", 0.6667, 0.3333, 0.0686], ["N", 0.8333, 0.6667, 0.0686], ["N", 0.8333, 0.1667, 0.0686], ["Ga", 0.0, 0.5, 0.1101], ["Ga", 0.1667, 0.8333, 0.1101], ["Ga", 0.0, 0.0, 0.1101], ["Ga", 0.1667, 0.3333, 0.1101], ["Ga", 0.3333, 0.6667, 0.1101], ["Ga", 0.3333, 0.1667, 0.1101], ["Ga", 0.5, 0.5, 0.1101], ["Ga", 0.6667, 0.8333, 0.1101], ["Ga", 0.5, 0.0, 0.1101], ["Ga", 0.6667, 0.3333, 0.1101], ["Ga", 0.8333, 0.6667, 0.1101], ["Ga", 0.8333, 0.1667, 0.1101], ["N", 0.1667, 0.6667, 0.1237], ["N", 0.3333, 1.0, 0.1237], ["N", 0.1667, 0.1667, 0.1237], ["N", 0.3333, 0.5, 0.1237], ["N", 0.5, 0.8333, 0.1237], ["N", 0.5, 0.3333, 0.1237], ["N", 0.6667, 0.6667, 0.1237], ["N", 0.8333, 1.0, 0.1237], ["N", 0.6667, 0.1667, 0.1237], ["N", 0.8333, 0.5, 0.1237], ["N", 0.0, 0.8333, 0.1237], ["N", 1.0, 0.3333, 0.1237], ["Ga", 0.1667, 0.6667, 0.1652], ["Ga", 0.3333, 1.0, 0.1652], ["Ga", 0.1667, 0.1667, 0.1652], ["Ga", 0.3333, 0.5, 0.1652], ["Ga", 0.5, 0.8333, 0.1652], ["Ga", 0.5, 0.3333, 0.1652], ["Ga", 0.6667, 0.6667, 0.1652], ["Ga", 0.8333, 1.0, 0.1652], ["Ga", 0.6667, 0.1667, 0.1652], ["Ga", 0.8333, 0.5, 0.1652], ["Ga", 0.0, 0.8333, 0.1652], ["Ga", 1.0, 0.3333, 0.1652], ["N", 0.0, 0.5, 0.1787], ["N", 0.1667, 0.8333, 0.1787], ["N", 0.0, 0.0, 0.1787], ["N", 0.1667, 0.3333, 0.1787], ["N", 0.3333, 0.6667, 0.1787], ["N", 0.3333, 0.1667, 0.1787], ["N", 0.5, 0.5, 0.1787], ["N", 0.6667, 0.8333, 0.1787], ["N", 0.5, 0.0, 0.1787], ["N", 0.6667, 0.3333, 0.1787], ["N", 0.8333, 0.6667, 0.1787], ["N", 0.8333, 0.1667, 0.1787], ["Ga", 0.0, 0.5, 0.2202], ["Ga", 0.1667, 0.8333, 0.2202], ["Ga", 0.0, 0.0, 0.2202], ["Ga", 0.1667, 0.3333, 0.2202], ["Ga", 0.3333, 0.6667, 0.2202], ["Ga", 0.3333, 0.1667, 0.2202], ["Ga", 0.5, 0.5, 0.2202], ["Ga", 0.6667, 0.8333, 0.2202], ["Ga", 0.5, 0.0, 0.2202], ["Ga", 0.6667, 0.3333, 0.2202], ["Ga", 0.8333, 0.6667, 0.2202], ["Ga", 0.8333, 0.1667, 0.2202], ["N", 0.1667, 0.6667, 0.2338], ["N", 0.3333, 1.0, 0.2338], ["N", 0.1667, 0.1667, 0.2338], ["N", 0.3333, 0.5, 0.2338], ["N", 0.5, 0.8333, 0.2338], ["N", 0.5, 0.3333, 0.2338], ["N", 0.6667, 0.6667, 0.2338], ["N", 0.8333, 1.0, 0.2338], ["N", 0.6667, 0.1667, 0.2338], ["N", 0.8333, 0.5, 0.2338], ["N", 0.0, 0.8333, 0.2338], ["N", 1.0, 0.3333, 0.2338], ["H", 0.3333, 1.0, 0.2554], ["H", 0.1667, 0.1667, 0.2554], ["H", 0.3333, 0.5, 0.2554], ["H", 0.5, 0.8333, 0.2554], ["H", 0.6667, 0.6667, 0.2554], ["H", 0.6667, 0.1667, 0.2554], ["H", 0.8333, 0.5, 0.2554], ["H", 0.0, 0.8333, 0.2554], ["H", 1.0, 0.3333, 0.2554], ["O", 0.3004, 0.9752, 0.8893], ["La", 0.827, 0.2683, 0.931], ["O", 0.7584, 0.4939, 0.8154], ["La", 0.0901, 0.1043, 0.802], ["O", 0.2978, 0.314, 0.7945], ["O", 0.3491, 0.1474, 0.9596], ["O", 0.5688, 0.5501, 0.7818], ["La", 0.0566, 0.4364, 0.7292], ["O", 0.7659, 0.0201, 0.6856], ["O", 0.7929, 0.171, 0.6323], ["La", 0.9699, 0.2249, 0.6636], ["O", 0.5257, 0.03, 0.7366], ["O", 0.0755, 0.2531, 0.7099], ["O", 0.316, 0.7137, 0.9615], ["O", 0.426, 0.6575, 0.9127], ["O", 0.0446, 0.7194, 0.679], ["O", 0.9795, 0.8665, 0.9105], ["La", 0.6195, 0.9735, 0.782], ["O", 0.2099, 0.5825, 0.6914], ["La", 0.4035, 0.7685, 0.7255], ["La", 0.7399, 0.7876, 0.6663], ["La", 0.8744, 0.3422, 0.8013], ["O", 0.5032, 0.4743, 0.6364], ["O", 0.8958, 0.3463, 0.8537], ["O", 0.9733, 0.0112, 0.6344], ["La", 0.2832, 0.2994, 0.7385], ["O", 0.2444, 0.8183, 0.8377], ["La", 0.1267, 0.5627, 0.8598], ["La", 0.3697, 0.5787, 0.7959], ["O", 0.9532, 0.6342, 0.8736], ["La", 0.3431, 0.4993, 0.6668], ["La", 0.8395, 0.9291, 0.9379], ["O", 0.8362, 0.7751, 0.7568], ["O", 0.8413, 0.207, 0.7525], ["O", 0.58, 0.1482, 0.9173], ["La", 0.9589, 0.6557, 0.9248], ["La", 0.3512, 0.0446, 0.7203], ["O", 0.4845, 0.2713, 0.7457], ["O", 0.8998, 0.1359, 0.8093], ["O", 0.5519, 0.9404, 0.8768], ["O", 0.6375, 0.8564, 0.6329], ["O", 0.3274, 0.1415, 0.6333], ["La", 0.5287, 0.3292, 0.7964], ["O", 0.6771, 0.3016, 0.9648], ["O", 0.9027, 0.4967, 0.7511], ["O", 0.5141, 0.4481, 0.9628], ["La", 0.1059, 0.9499, 0.6587], ["O", 0.8847, 0.3593, 0.6928], ["O", 0.481, 0.2697, 0.8459], ["Zr", 0.2311, 0.5465, 0.9311], ["Zr", 0.2033, 0.7067, 0.6598], ["O", 0.036, 0.8702, 0.8109], ["La", 0.8391, 0.503, 0.6613], ["O", 0.9175, 0.129, 0.9101], ["O", 0.3824, 0.789, 0.7783], ["O", 0.1675, 0.4001, 0.8998], ["Zr", 0.5271, 0.2755, 0.9364], ["La", 0.8876, 0.0235, 0.7308], ["Zr", 0.4754, 0.2869, 0.6567], ["O", 0.8447, 0.6959, 0.635], ["La", 0.7258, 0.4426, 0.8647], ["O", 0.1166, 0.0843, 0.7523], ["La", 0.5904, 0.5916, 0.9267], ["O", 0.8252, 0.8761, 0.8537], ["O", 0.1694, 0.3343, 0.635], ["O", 0.1092, 0.534, 0.8061], ["O", 0.1942, 0.3735, 0.9591], ["La", 0.9665, 0.721, 0.7262], ["La", 0.5713, 0.7508, 0.8608], ["O", 0.6369, 0.8446, 0.7435], ["O", 0.6287, 0.7888, 0.9608], ["O", 0.6128, 0.1624, 0.8044], ["O", 0.527, 0.6787, 0.6929], ["La", 0.8962, 0.1163, 0.8605], ["O", 0.3581, 0.8815, 0.682], ["O", 0.406, 0.3299, 0.9112], ["O", 0.2048, 0.8226, 0.7396], ["O", 0.3339, 0.6692, 0.6344], ["O", 0.6493, 0.3263, 0.633], ["O", 0.1766, 0.6673, 0.9088], ["O", 0.5952, 0.7831, 0.8123], ["La", 0.1708, 0.199, 0.9278], ["O", 0.1222, 0.1405, 0.8549], ["O", 0.0312, 0.5287, 0.6353], ["O", 0.7186, 0.4539, 0.9164], ["La", 0.7023, 0.2796, 0.7279], ["O", 0.0362, 0.0441, 0.9635], ["La", 0.3446, 0.363, 0.8644], ["La", 0.5946, 0.018, 0.6602], ["La", 0.7813, 0.723, 0.8057], ["O", 0.7464, 0.5733, 0.7002], ["O", 0.7969, 0.1115, 0.9631], ["La", 0.4102, 0.8919, 0.9176], ["O", 0.9497, 0.9039, 0.6965], ["O", 0.3618, 0.3048, 0.6881], ["O", 0.8353, 0.7012, 0.9599], ["O", 0.5452, 0.192, 0.6842], ["O", 0.3411, 0.5581, 0.8458], ["O", 0.0064, 0.491, 0.9563], ["O", 0.5918, 0.5567, 0.8732], ["La", 0.1645, 0.7595, 0.7921], ["La", 0.6162, 0.6221, 0.7351], ["O", 0.1955, 0.8436, 0.6304], ["La", 0.0637, 0.8836, 0.8646], ["La", 0.4429, 0.0356, 0.8508], ["O", 0.3128, 0.5243, 0.7445]]}, "definitions": "The barrier for holes is the channel's valence edge less the insulator's, and that for electrons is the insulator's conduction edge less the channel's. By our own rule, the glass's valence edge passes over one filled level for every 20 anions, which in oxides usually puts it 0.2 to 0.7 eV under the highest, and with nitrogen can put it further. Its conduction edge passes over up to as many empty levels that are spread over fewer than ten atoms.", "run_times": ["r²SCAN and HSE06 on the channel's crystal (4 atoms): 11 s on 16 vCPUs (Intel Xeon).", "melt, quench and vibrations of the glass with PET-MAD, 6 runs (92 atoms): 1,346 to 2,226 s each on 4 vCPUs (AMD EPYC).", "r²SCAN relaxation of the glass in the DFT code, 6 runs (92 atoms): 296 to 988 s each on 16 vCPUs (AMD EPYC, Intel Xeon).", "levels of the glass in the DFT code, once with HSE06 and twice with dielectric-dependent PBE0, 6 runs (92 atoms): 270 to 587 s each on 16 vCPUs (AMD EPYC, Intel Xeon).", "melt and quench of the insulator on the channel with PET-MAD, 10 runs (274 atoms): 1,052 to 1,967 s each on 16 vCPUs (AMD EPYC).", "r²SCAN relaxation of the stack in the DFT code, 10 runs (364 atoms): 692 to 1,546 s each on 16 vCPUs (AMD EPYC, Intel Xeon)."]}